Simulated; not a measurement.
{"formula": "Zr6CuZn5", "space_group": "Immm", "property": "electric field gradients and quadrupole couplings", "method": {"name": "r²SCAN", "program": "dft", "known_error": "In our tests on 74 crystals, 83 quadrupole couplings of various elements lay typically 10% from the measured ones, and within 25% four times in five, though small ones can be far off."}, "notes": ["The gradients are for atoms at rest. Vzz is the tensor's principal value of largest size. A coupling is the size of eQVzz/h, for the isotope's tabulated quadrupole moment Q (Stone, IAEA, INDC(NDS)-0833, 2021). A site's number counts its element's sites in the structure's order."], "caution": "Some of these results are doubtful; see the notes after them.", "values": {"sites": {"Zr1": {"Vzz_1e21_V_per_m2": -0.8, "asymmetry": 0.03, "isotope": "91Zr", "quadrupole_coupling_size_MHz": 3.39, "highest_NQR_line_MHz": 1.02}, "Zr2": {"Vzz_1e21_V_per_m2": -0.67, "asymmetry": 0.27, "isotope": "91Zr", "quadrupole_coupling_size_MHz": 2.85, "highest_NQR_line_MHz": 0.844}, "Cu": {"Vzz_1e21_V_per_m2": 0.23, "asymmetry": 0.44, "Vzz_axis": "along b", "isotope": "63Cu", "quadrupole_coupling_size_MHz": 1.25, "highest_NQR_line_MHz": 0.644}, "Zn1": {"Vzz_1e21_V_per_m2": -0.47, "asymmetry": 0.6, "isotope": "67Zn", "quadrupole_coupling_size_MHz": 1.39, "highest_NQR_line_MHz": 0.392}, "Zn2": {"Vzz_1e21_V_per_m2": 0.33, "asymmetry": 0.26, "isotope": "67Zn", "quadrupole_coupling_size_MHz": 0.977, "highest_NQR_line_MHz": 0.289}, "Zn3": {"Vzz_1e21_V_per_m2": 0.12, "asymmetry": 0.9, "isotope": "67Zn", "quadrupole_coupling_size_MHz": 0.365, "highest_NQR_line_MHz": 0.098}}}, "structure": {"cell": {"a": 4.687, "b": 6.624, "c": 14.061}, "sites": [["Zr", "4g", 0, 0.2466, 0], ["Zr", "8l", 0, 0.2518, 0.3347], ["Cu", "2b", 0, 0.5, 0.5], ["Zn", "2c", 0.5, 0.5, 0], ["Zn", "4i", 0, 0, 0.1675], ["Zn", "4j", 0.5, 0, 0.3331]], "relaxed_in": "r²SCAN", "starting_structure": "a calculated one from the Alexandria database"}, "ground_state": {"method": "r²SCAN", "program": "dft", "energy_above_hull_meV_per_atom": 19, "magnetic_order": "none"}, "notes_on_the_results": {"notes": ["At Cu, a coarser mesh of k-points changes the gradient by 8%.", "By Löwdin's projections, Cu's d orbitals hold 9.67 electrons, and dxy + dx²−y² − (dxz + dyz)/2 − dz² is 0.00, with z along the axis of Vzz. These counts move charge from anions to cations, so they compare only between sites with like neighbours, and to about 0.03 electron. A positive imbalance makes Vzz more positive, but uneven p orbitals, which aren't counted, often outweigh it.", "At Zr1, Zr2, Zn1, Zn2 and Zn3, a coarser mesh of k-points may change the gradient by up to a quarter, or by 0.04 × 10²¹ V/m² where it is small.", "Where the asymmetry is near 1, Vzz's sign and axis say little."]}, "run_times": {"this_property": ["r²SCAN single point with electric field gradients, 2 runs (12 atoms): 13 s (432 k-points) and 25 s (960 k-points) on 16 vCPUs (AMD EPYC).", "r²SCAN single point (12 atoms, 432 k-points): 17 s on 16 vCPUs (AMD EPYC).", "Together these used 15 vCPU-minutes."]}}